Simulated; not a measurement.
{"formula": "Y3PoI7", "space_group": "P3m1", "property": "electric field gradients and quadrupole couplings", "method": {"name": "r²SCAN+rVV10", "program": "dft", "known_error": "In our tests on 74 crystals, 83 quadrupole couplings of various elements lay typically 10% from the measured ones, and within 25% four times in five, though small ones can be far off."}, "notes": ["The gradients are for atoms at rest. Vzz is the tensor's principal value of largest size. A coupling is the size of eQVzz/h, for the isotope's tabulated quadrupole moment Q (Stone, IAEA, INDC(NDS)-0833, 2021). A site's number counts its element's sites in the structure's order.", "Spin–orbit coupling is left out, which can move the gradients at and beside Po and I. In our tests it moved some heavy elements' by next to nothing, and Bi's in Bi₂Se₃ by over half.", "We haven't compared a gradient at Po with measurement, so the known error doesn't cover it.", "The remaining notes are on the crystal's structure and ground state.", "Nearly all the compounds of Po from which the hull is built are copies of like elements' compounds, so a missing competing phase is likelier than usual.", "Without spin–orbit coupling, the gap in r²SCAN+rVV10 of a compound of Pb, Bi or Po can be far wider than the real one, as it is in PbTe and Bi₂Te₃.", "With spin–orbit coupling a gap in r²SCAN+rVV10 is usually too narrow, so it needn't be nearer the real one than the gap without."], "values": {"sites": {"Y": {"Vzz_1e21_V_per_m2": 0.66, "asymmetry": 0.15}, "Po": {"Vzz_1e21_V_per_m2": 10.7, "asymmetry": 0.0}, "I1": {"Vzz_1e21_V_per_m2": -2.4, "asymmetry": 0.0, "Vzz_axis": "along c", "isotope": "127I", "quadrupole_coupling_size_MHz": 39.9, "highest_NQR_line_MHz": 12.0}, "I2": {"Vzz_1e21_V_per_m2": -18.9, "asymmetry": 0.1, "Vzz_axis": "at 89° to its shortest bond (to Y)", "isotope": "127I", "quadrupole_coupling_size_MHz": 315, "highest_NQR_line_MHz": 94.3}, "I3": {"Vzz_1e21_V_per_m2": -19.0, "asymmetry": 0.18, "Vzz_axis": "at 89° to its shortest bond (to Y)", "isotope": "127I", "quadrupole_coupling_size_MHz": 316, "highest_NQR_line_MHz": 94.3}}}, "structure": {"cell": {"a": 8.656, "c": 6.951}, "sites": [["Y", "3d", 0.1614, 0.8386, 0], ["Po", "1a", 0, 0, 0.2683], ["I", "1b", "1/3", "2/3", 0.7365], ["I", "3d", 0.4984, 0.5016, 0.2408], ["I", "3d", 0.8333, 0.1667, 0.7435]], "relaxed_in": "r²SCAN+rVV10", "starting_structure": "a guess, made by putting other elements into another crystal's structure, with its cell estimated from like compounds, by learned potentials and a fit to DFT's volumes"}, "ground_state": {"method": "r²SCAN+rVV10", "program": "dft", "energy_above_hull_meV_per_atom": 15, "magnetic_order": "none"}, "notes_on_the_results": {"notes": ["By Löwdin's projections, I1's p orbital along the axis of Vzz holds 1.77 electrons, and the two across it 1.76 each on average; I2's p orbital along the axis of Vzz holds 1.86 electrons, and the two across it 1.73 each on average; I3's p orbital along the axis of Vzz holds 1.86 electrons, and the two across it 1.74 each on average. These counts move charge from anions to cations, so they compare only between sites with like neighbours, and to about 0.03 electron. In our tests an imbalance of under 0.2 electron followed the gradient poorly."]}, "run_times": {"this_property": ["r²SCAN+rVV10 single point with electric field gradients (11 atoms, 150 k-points): 74 s on 4 vCPUs (Intel Xeon).", "r²SCAN+rVV10 single point (11 atoms, 150 k-points): 98 s on 4 vCPUs (Intel Xeon).", "Together these used 11 vCPU-minutes."]}}